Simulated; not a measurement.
{"formula": "AlCrRhO6", "space_group": "P4_2nm", "property": "phonon spectrum", "method": {"name": "harmonic phonons by finite displacements in r²SCAN", "program": "The DFT code for the forces and phonopy 4.13 for the interpolation, with our own scripts for the force constants and sums", "known_error": "In our tests on crystals that r²SCAN makes magnetic metals, the highest optical frequency at Γ, without any longitudinal shift, was typically 4% from the measured one and at worst 19% (12 crystals), but it gave a stable ferromagnet (hcp Co) a large imaginary mode in two programs."}, "notes": ["The force constants are from frozen waves at 6 distinct wavevectors, on a superlattice that is at least 8 Å across.", "The electrons are smeared by 0.15 eV, which weakens any anomaly that comes from the Fermi surface.", "On a superlattice under 10 Å across the displacements may be off by 5% or more, since it has few of the long waves on which they rest.", "The sums over the modes are given whether or not the crystal survives to each temperature, and leave out anharmonicity, thermal expansion, the electrons' part and the spins' part.", "The forces are those of its calculated ferrimagnetic order at 0 K.", "The k-points can move a metal's low modes far: in our tests a denser mesh raised one by half in one metal, and made a large imaginary one real in another.", "An instability that the Fermi surface causes between the calculated wavevectors could be missed, as could a weak one to a uniform strain.", "The Debye temperature is that of a Debye spectrum with the same mean frequency, and can lie far from the usual one, which rests on the sound waves.", "The dispersion's lines are in the reciprocal axes of the conventional cell, and run from Γ up to the wave that doubles the primitive cell. A point with * is interpolated, which is least sure for the lowest branches, and can make a real mode imaginary. On a superlattice under 10 Å across, a low mode with * can be off by half or more, as one was in our test of HfVGe.", "The remaining notes are on the crystal's structure and ground state.", "Without a U, r²SCAN can turn an insulating oxide or halide with moments into a metal.", "r²SCAN can give a metal moments that are too large, or that the real one lacks, and can choose the wrong order."], "caution": "Some of these results are doubtful; see the notes after them.", "structure": {"cell": {"a": 4.432, "c": 8.77}, "sites": [["Al", "2a", 0, 0, 0], ["Cr", "2a", 0, 0, 0.3314], ["Rh", "2a", 0, 0, 0.6676], ["O", "4c", 0.19, 0.19, 0.1665], ["O", "4c", 0.1994, 0.1994, 0.8393], ["O", "4c", 0.1976, 0.1976, 0.4933]], "relaxed_in": "r²SCAN", "starting_structure": "a calculated one from the Alexandria database"}, "values": {"has_imaginary_modes": false, "highest_frequency_cm-1": 753, "optical_frequencies_at_gamma_cm-1": [150, 150, 156, 203, 203, 216, 261, 261, 262, 297, 299, 317, 317, 345, 345, 363, 363, 365, 386, 386, 386, 394, 398, 398, 427, 434, 455, 480, 480, 488, 498, 498, 518, 538, 538, 556, 564, 564, 572, 589, 597, 597, 605, 637, 640, 640, 640, 697, 705, 738, 753], "frequencies_at_zone_boundary_cm-1": {"Z": [85, 85, 97, 97, 172, 172, 195, 195, 219, 219, 253, 253, 295, 295, 308, 308, 357, 357, 358, 358, 367, 367, 382, 382, 393, 393, 431, 431, 448, 448, 478, 478, 491, 491, 513, 513, 539, 539, 562, 562, 572, 572, 595, 595, 599, 599, 631, 631, 635, 635, 702, 702, 745, 745], "M": [120, 120, 152, 152, 168, 168, 212, 212, 238, 238, 271, 271, 317, 317, 329, 329, 331, 331, 342, 342, 358, 358, 369, 369, 398, 398, 414, 414, 434, 434, 496, 496, 510, 510, 514, 514, 529, 529, 551, 551, 561, 561, 566, 566, 610, 610, 651, 651, 658, 658, 698, 698, 736, 736], "A": [122, 122, 139, 139, 209, 209, 215, 218, 256, 256, 272, 278, 289, 289, 309, 309, 313, 320, 333, 333, 336, 349, 354, 358, 405, 405, 429, 432, 446, 446, 497, 497, 504, 504, 508, 509, 514, 539, 548, 548, 556, 574, 580, 580, 606, 606, 646, 646, 647, 654, 698, 699, 733, 739], "X": [146, 146, 183, 183, 189, 189, 199, 199, 232, 232, 260, 260, 278, 278, 297, 297, 320, 320, 360, 360, 369, 369, 381, 381, 390, 390, 426, 426, 434, 434, 468, 468, 517, 517, 525, 525, 534, 534, 566, 566, 578, 578, 609, 609, 621, 621, 634, 634, 667, 667, 680, 680, 727, 727], "R": [155, 155, 176, 176, 201, 201, 208, 208, 241, 241, 257, 257, 271, 271, 297, 297, 323, 323, 338, 338, 360, 360, 367, 367, 397, 397, 420, 420, 452, 452, 484, 484, 498, 498, 520, 520, 547, 547, 568, 568, 578, 578, 604, 604, 618, 618, 630, 630, 669, 669, 683, 683, 724, 724]}, "dispersion_cm-1": {"(ζ, 0, 0)": {"ζ = 0": [0, 0, 0, 150, 150, 156, 203, 203, 216, 261, 261, 262, 297, 299, 317, 317, 345, 345, 363, 363, 365, 385, 386, 386, 394, 398, 398, 427, 434, 455, 480, 480, 488, 498, 498, 518, 538, 538, 556, 564, 564, 572, 589, 597, 597, 605, 637, 640, 640, 640, 697, 705, 738, 753], "ζ = 1/4*": [84, 114, 135, 157, 165, 186, 196, 207, 214, 242, 253, 273, 284, 288, 311, 314, 321, 348, 357, 364, 373, 380, 380, 382, 398, 403, 405, 417, 428, 448, 475, 476, 502, 508, 511, 517, 533, 546, 559, 562, 584, 587, 589, 599, 602, 611, 632, 636, 650, 658, 688, 694, 731, 747], "ζ = 1/2": [146, 146, 183, 183, 189, 189, 199, 199, 232, 232, 260, 260, 278, 278, 297, 297, 320, 320, 360, 360, 369, 369, 381, 381, 390, 390, 426, 426, 434, 434, 468, 468, 517, 517, 525, 525, 534, 534, 566, 566, 578, 578, 609, 609, 621, 621, 634, 634, 667, 667, 680, 680, 727, 727]}, "(ζ, ζ, 0)": {"ζ = 0": [0, 0, 0, 150, 150, 156, 203, 203, 216, 261, 261, 262, 297, 299, 317, 317, 345, 345, 363, 363, 365, 385, 386, 386, 394, 398, 398, 427, 434, 455, 480, 480, 488, 498, 498, 518, 538, 538, 556, 564, 564, 572, 589, 597, 597, 605, 637, 640, 640, 640, 697, 705, 738, 753], "ζ = 1/4*": [85, 113, 154, 171, 189, 199, 204, 207, 228, 230, 248, 274, 280, 286, 300, 319, 330, 345, 351, 356, 370, 370, 380, 388, 392, 403, 409, 415, 429, 444, 474, 490, 498, 509, 518, 519, 538, 540, 549, 569, 573, 573, 589, 603, 611, 618, 625, 643, 644, 669, 680, 697, 725, 749], "ζ = 1/2": [120, 120, 152, 152, 168, 168, 212, 212, 238, 238, 271, 271, 317, 317, 329, 329, 331, 331, 342, 342, 358, 358, 369, 369, 398, 398, 414, 414, 434, 434, 496, 496, 510, 510, 514, 514, 529, 529, 551, 551, 561, 561, 566, 566, 610, 610, 651, 651, 658, 658, 698, 698, 736, 736]}, "(0, 0, ζ)": {"ζ = 0": [0, 0, 0, 150, 150, 156, 203, 203, 216, 261, 261, 262, 297, 299, 317, 317, 345, 345, 363, 363, 365, 385, 386, 386, 394, 398, 398, 427, 434, 455, 480, 480, 488, 498, 498, 518, 538, 538, 556, 564, 564, 572, 589, 597, 597, 605, 637, 640, 640, 640, 697, 705, 738, 753], "ζ = 1/4*": [46, 46, 89, 130, 130, 166, 213, 213, 222, 233, 257, 257, 273, 312, 312, 325, 340, 352, 352, 363, 363, 383, 385, 385, 396, 396, 407, 435, 440, 453, 479, 479, 494, 494, 497, 519, 538, 538, 557, 568, 569, 569, 592, 596, 596, 604, 634, 636, 637, 637, 699, 704, 740, 751], "ζ = 1/2": [85, 85, 97, 97, 172, 172, 195, 195, 219, 219, 253, 253, 295, 295, 308, 308, 357, 357, 358, 358, 367, 367, 382, 382, 393, 393, 431, 431, 448, 448, 478, 478, 491, 491, 513, 513, 539, 539, 562, 562, 572, 572, 595, 595, 599, 599, 631, 631, 635, 635, 702, 702, 745, 745]}}, "density_of_states": {"bin_width_cm-1": 40, "percent_of_modes": [0, 0, 1, 4, 4, 7, 6, 6, 8, 10, 6, 4, 9, 6, 9, 8, 4, 4, 4]}, "mean_frequency_cm-1": 427, "mean_frequency_by_element_cm-1": {"Al": 386, "Cr": 285, "Rh": 265, "O": 485}, "debye_temperature_of_the_mean_frequency_K": 819, "widest_gap_cm-1": 14, "branch_groups": [{"branches": 30, "range_cm-1": [0, 455], "kinetic_energy_percent": {"O": 48, "Cr": 18, "Rh": 18, "Al": 16}}, {"branches": 22, "range_cm-1": [468, 705], "kinetic_energy_percent": {"O": 89}}, {"branches": 2, "range_cm-1": [719, 753], "kinetic_energy_percent": {"O": 96}}], "zero_point_energy_meV_per_atom": 79.4, "vibrational_free_energy_meV_per_atom": {"50 K": 79, "100 K": 79, "200 K": 74, "298 K": 63, "600 K": -4, "1000 K": -147}, "vibrational_entropy_J_per_K_mol_atoms": {"50 K": 0.3, "100 K": 2.0, "200 K": 7.7, "298 K": 13.8, "600 K": 28.0, "1000 K": 40.0}, "isochoric_heat_capacity_J_per_K_mol_atoms": {"50 K": 0.9, "100 K": 4.6, "200 K": 12.6, "298 K": 17.5, "600 K": 22.6, "1000 K": 24.1}, "isochoric_specific_heat_at_298_K_J_per_g_K": 0.566, "mean_on_site_force_constant_N_per_m": {"Al": 261, "Cr": 296, "Rh": 550, "O": 244}, "rms_displacement_along_one_axis_at_298_K_Å": {"Al": 0.059, "Cr": 0.059, "Rh": 0.048, "O": 0.065}, "rms_displacement_along_one_axis_at_0_K_Å": {"Al": 0.043, "Cr": 0.037, "Rh": 0.028, "O": 0.05}, "rms_displacement_by_axis_at_298_K_Å": {"Al": {"c": 0.054, "perpendicular to c": 0.061}, "Cr": {"c": 0.051, "perpendicular to c": 0.062}, "Rh": {"c": 0.045, "perpendicular to c": 0.049}, "O": {"c": 0.06, "perpendicular to c": 0.068}}}, "ground_state": {"method": "r²SCAN", "program": "dft", "energy_above_hull_meV_per_atom": 71, "magnetic_order": "ferrimagnetic"}, "notes_on_the_results": {"notes": ["The zone's boundary is listed only where a wave doubles the cell. The softest mode there has 38% of its kinetic energy on Rh, 28% on O and 26% on Cr, and moves the atoms mostly perpendicular to c. Cr moves furthest.", "It's calculated as a metal, without LO–TO splitting, so if the real crystal has a gap, the top of each band of modes may be too low.", "The remaining notes are on the crystal's structure and ground state.", "The ground state leaves out spin–orbit coupling, which is strong on Rh, and can change or remove the moments, and with them the order and any gap."]}, "run_times": {"this_property": ["r²SCAN single point, 74 runs (spin-polarised): from 18 s (18 atoms, 288 k-points) to 2.0 min (36 atoms, 144 k-points) on 16 vCPUs (AMD EPYC), summing to 84 min.", "phonopy, phonon spectrum and thermal properties from given force constants (18 atoms): 2 s on 4 vCPUs (AMD EPYC).", "phonopy, phonon density of states from given force constants (18 atoms): 2 s on 4 vCPUs (AMD EPYC).", "phonopy, phonon dispersion from given force constants (18 atoms): 2 s on 4 vCPUs (AMD EPYC).", "Together these used 22 vCPU-hours."]}}